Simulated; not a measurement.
{"formula": "MnCl2·4H2O", "space_group": "P2_1/c", "property": "altermagnetism and spin splitting", "method": {"name": "r²SCAN+U+rVV10 (U = 1.7 eV on Mn)", "program": "dft", "known_error": "Its classing of a given order agreed with a second analysis for all 137 antiferromagnets in our tests, so it is as sure as the calculated order and structure."}, "notes": ["These values belong to the calculated collinear order, which may well not be the real one, and another order would have others.", "The remaining notes are on the crystal's structure and ground state.", "In our tests on oxides of divalent Mn or Ni, the gap in r²SCAN with a U was mostly too narrow, by up to 1.8 eV.", "r²SCAN+U+rVV10 can choose the wrong magnetic order, or give one to a crystal that really has none."], "caution": "Some of these results are doubtful; see the notes after them.", "structure": {"cell": {"a": 6.049, "b": 9.28, "c": 11.684, "beta": 110.83}, "sites": [["Mn", "4e", 0.2494, 0.1683, 0.2375], ["O", "4e", 0.044, 0.6155, 0.1965], ["O", "4e", 0.1687, 0.5339, 0.6374], ["O", "4e", 0.4808, 0.729, 0.3395], ["O", "4e", 0.5023, 0.5291, 0.1292], ["H", "4e", 0.0141, 0.6493, 0.1126], ["H", "4e", 0.068, 0.512, 0.1913], ["H", "4e", 0.0118, 0.5736, 0.5965], ["H", "4e", 0.2785, 0.5801, 0.6049], ["H", "4e", 0.321, 0.6925, 0.2938], ["H", "4e", 0.3682, 0.5562, 0.0575], ["H", "4e", 0.4811, 0.1957, 0.0758], ["H", "4e", 0.5028, 0.0758, 0.6391], ["Cl", "4e", 0.0346, 0.6897, 0.9365], ["Cl", "4e", 0.3513, 0.1314, 0.8887]], "relaxed_in": "r²SCAN+U+rVV10 (U = 1.7 eV on Mn)", "starting_structure": "a measured one from the Crystallography Open Database"}, "values": {"is_altermagnet": false, "largest_spin_moment_within_a_sphere_μB": 4.27, "best_other_order_less_best_altermagnet_meV_per_magnetic_atom": -0.3}, "ground_state": {"method": "r²SCAN+U+rVV10", "program": "dft", "energy_above_hull_meV_per_atom": 0, "magnetic_order": "antiferromagnetic", "kind_of_order_is_decided_in_this_method": false}, "notes_on_the_results": {"notes": ["In the calculated order, spins are parallel out to 5.60 Å, and opposed in half of the Mn–Mn pairs at 6.04 Å and in all at 6.15 Å. The real crystal's pattern can be another.", "It isn't an altermagnet, since an inversion takes one spin's atoms to the other's, which makes the two spins' bands the same at every k-point. Of the orders that were searched, the best altermagnet lies within 0.5 meV per Mn of it, which is too close to rank. That compares the best order of each sort on the structure and k-points of the search's rougher runs, and so leaves out what each gains by relaxing.", "The remaining notes are on the crystal's structure and ground state.", "Its volume ends 6% smaller than in the measured structure from which it began. The calculation leaves out thermal and zero-point expansion.", "The magnetic order is undecided, since the lowest states are too close to rank with confidence.", "The gap depends on the order: in r²SCAN+U+rVV10 and on the same k-points, another state, with a net moment of 2.5 μB per formula unit, has a gap that is 0.19 eV narrower."]}}